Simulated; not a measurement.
{"formula": "TaS3", "space_group": "P2_1/m", "property": "orbital make-up of the electronic states", "method": {"name": "r²SCAN+rVV10, with Löwdin's projections of the states", "program": "our DFT code", "known_error": "In our tests on 61 crystals, our DFT code and VASP agreed within 0.05 eV on a centre and 1 point on a share nine times in ten, but another choice of orbitals often changes a share by 10 to 60% of itself, and typically moves a centre by 0.1 eV, or by 0.3 for an early metal's d and 0.7 for a metal's p."}, "notes": ["Our DFT code projects the states on free atoms' orbitals, made orthogonal by Löwdin's method, and our own script averages over energy, so counts and shares are approximate.", "A shell's centre is the mean energy of the middle 80% of its filled states, over all its element's atoms, and its marks are the means around their 10% and 90% points. Its count includes its share of the bonds, so a formally empty shell has one too.", "Energies are from the Fermi level, and states are counted down to −17 eV. A shell may have gaps between its marks, so its centre is a mean and needn't be a level. Weight in a distant band can pull a mark far out, and the centre too.", "Densities of states are of both spins, and are converged to about 5%, except beside narrow peaks and in dips. Those at the Fermi level are averaged over about 0.1 eV, so beside a steep edge they take in its tail.", "The rest of the states lies in shells that aren't named, such as most elements' outer s, or in no orbital, as between the atoms. Most metals' empty p shells aren't projected on, so their neighbours' counts and shares take in part of that weight.", "These states are calculated without spin–orbit coupling, which would split Ta 5d."], "values": {"filled_shells": {"Ta 5d": {"electrons_per_atom": 3.7, "centre_eV": null, "lower_mark_eV": null, "upper_mark_eV": -1.6}, "S 3p": {"electrons_per_atom": 4.3, "centre_eV": -4.37, "lower_mark_eV": -7.1, "upper_mark_eV": -1.9}}, "states_at_the_fermi_level_per_eV_per_atom": 0.099, "mean_states_per_eV_per_atom_in_ranges_from_the_fermi_level": {"−1.5 to 0 eV": 0.19, "−0.3 to 0 eV": 0.11, "0 to 0.3 eV": 0.11, "0 to 1.5 eV": 0.31}, "shares_at_the_fermi_level_percent": {"Ta 5d": 64, "S 3p": 30, "the rest": 6}, "states_at_the_fermi_level_per_eV_per_atom_of_its_element": {"Ta 5d": 0.25, "S 3p": 0.04}}, "structure": {"cell": {"a": 9.56, "b": 3.349, "c": 14.738, "beta": 107.66}, "sites": [["Ta", "2e", 0.024, 0.25, 0.3815], ["Ta", "2e", 0.339, 0.25, 0.0409], ["Ta", "2e", 0.3947, 0.25, 0.7023], ["S", "2e", 0.1265, 0.25, 0.5642], ["S", "2e", 0.4051, 0.25, 0.2238], ["S", "2e", 0.4612, 0.25, 0.9062], ["S", "2e", 0.5845, 0.25, 0.4158], ["S", "2e", 0.7705, 0.25, 0.2536], ["S", "2e", 0.7718, 0.25, 0.5997], ["S", "2e", 0.8251, 0.25, 0.0693], ["S", "2e", 0.8398, 0.25, 0.9315], ["S", "2e", 0.9344, 0.25, 0.7343]], "relaxed_in": "r²SCAN+rVV10", "starting_structure": "a measured one from the Crystallography Open Database"}, "ground_state": {"method": "r²SCAN+rVV10", "program": "our DFT code", "energy_above_hull_meV_per_atom": 0, "magnetic_order": "none"}, "notes_on_the_results": {"notes": ["Part of Ta 5d lies far down, among the s bands, which pull its lower mark down to −11.4 eV, and can pull its centre too, which comes out at −4.66 eV, so neither is given as a value.", "Within 1.5 eV of the Fermi level the density of states, per eV and atom and averaged over about 0.1 eV, is highest (0.78) at the upper end of that range. Within 1.5 eV of the Fermi level it is lowest (0.034) at −0.85 eV."]}, "run_times": {"this_property": ["Our DFT code, r²SCAN+rVV10 single point with density of states (24 atoms, 132 k-points, 800-point k-mesh for the density of states): 1.7 min on 16 vCPUs (AMD EPYC)."]}}